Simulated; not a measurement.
{"formula": "CdS2O3·2H2O", "space_group": "P2_1/c", "property": "effective masses", "method": {"name": "r²SCAN+rVV10 without spin–orbit coupling or phonons, as the bare bands' conductivity masses, averaged over each edge's carriers at 300 K", "program": "The DFT code and BoltzTraP2 26.3.1", "known_error": "We have no test on bands as narrow as its holes', whose masses depend strongly on the functional, and whose real carriers often hop as small polarons, while in our tests the electrons' masses of 12 semiconductors were 8% off HSE06's."}, "notes": ["The layers lie in the ab plane.", "A carrier's mass is the harmonic mean over directions.", "The distance to the next band is the least at one k-point, among the states within 0.1 eV of the edge.", "Coordinates of k are in the reciprocal axes of the conventional cell.", "The remaining notes are on the crystal's structure and ground state.", "The gap in r²SCAN+rVV10 is typically 20 to 30% too narrow, by our tests."], "values": {"electron_mass_mₑ": 0.48, "electron_masses_by_direction_mₑ": {"along b": 0.44, "at 10° from a": 0.45, "at 10° from the normal to the ab plane": 0.56}, "electron_mass_within_layers_mₑ": 0.44, "electron_density_of_states_mass_mₑ": 0.47, "effective_density_of_conduction_states_at_300_K_per_cm3": 8e+18, "conduction_bottom_at": "Γ", "distance_to_the_next_conduction_band_eV": 0.49, "hole_mass_mₑ": 7.6, "hole_masses_by_direction_mₑ": {"at 6° from a": 4.3, "along b": 7.7, "at 6° from the normal to the ab plane": 30}, "hole_mass_within_layers_mₑ": 5.6, "hole_density_of_states_mass_mₑ": 11, "effective_density_of_valence_states_at_300_K_per_cm3": 9.8e+20, "valence_top_at": "near k = (0.31, 0, −0.19)", "distance_to_the_next_valence_band_eV": 0.0}, "structure": {"cell": {"a": 5.598, "b": 7.082, "c": 14.014, "beta": 101.51}, "sites": [["Cd", "4e", 0.1286, 0.172, 0.181], ["H", "4e", 0.2472, 0.1649, 0.9818], ["H", "4e", 0.2221, 0.627, 0.4943], ["H", "4e", 0.326, 0.139, 0.5335], ["H", "4e", 0.3826, 0.6398, 0.4164], ["S", "4e", -0.008, 0.5298, 0.1669], ["S", "4e", 0.3039, 0.6818, 0.1601], ["O", "4e", 0.2146, 0.6312, 0.6214], ["O", "4e", 0.2274, 0.5894, 0.4274], ["O", "4e", 0.2979, 0.2274, 0.0444], ["O", "4e", 0.4256, 0.5844, 0.092], ["O", "4e", 0.4516, 0.6998, 0.2589]], "relaxed_in": "r²SCAN+rVV10", "starting_structure": "a measured one from the Crystallography Open Database"}, "ground_state": {"method": "r²SCAN+rVV10", "program": "dft", "energy_above_hull_meV_per_atom": 39, "magnetic_order": "none"}, "run_times": {"this_property": ["r²SCAN+rVV10 single point with band energies, 7 runs (48 atoms, 24 k-points): from 9 s (bands at 1 k-point) to 57 s (bands at 320 k-points) on 16 vCPUs (AMD EPYC), summing to 3.9 min.", "BoltzTraP2, band interpolation and Boltzmann transport (48 atoms, 8 bands, 546 irreducible k-points): 15 s on 4 vCPUs (AMD EPYC).", "Together these used 63 vCPU-minutes."]}}